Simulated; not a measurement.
{"formula": "RhPd2Zn3", "space_group": "P4/mmm", "property": "Bader charges", "method": {"name": "r²SCAN, with Bader's analysis of the density", "program": "our DFT code", "known_error": "In our tests on over 100 crystals, our DFT code's and VASP's mean charges of an element differed by 0.01 e in the median, and by about 0.3 e at most, in perchlorates, where our DFT code's match a calculation with all the electrons."}, "notes": ["A Bader charge is not an oxidation state: in a salt it's usually smaller, and in an alloy it also counts how the atoms share the space.", "Our own script averages the atoms' charges, and gives any maximum of the density on a bond between two like atoms of a non-metal or metalloid to those atoms.", "Electrons between the atoms, as in an electride, count as an atom's unless the density has a maximum there."], "values": {"mean_charges_e": {"Rh": -0.53, "Pd": -0.45, "Zn": 0.48}, "mean_basin_volumes_Å3": {"Rh": 16.3, "Pd": 16.6, "Zn": 10.9}}, "structure": {"cell": {"a": 3.024, "c": 8.971}, "sites": [["Rh", "1a", 0, 0, 0], ["Pd", "2g", 0, 0, 0.3328], ["Zn", "1d", 0.5, 0.5, 0.5], ["Zn", "2h", 0.5, 0.5, 0.1595]], "relaxed_in": "r²SCAN", "starting_structure": "a calculated one from the Alexandria database"}, "ground_state": {"method": "r²SCAN", "program": "our DFT code", "energy_above_hull_meV_per_atom": 1, "magnetic_order": "none"}, "run_times": {"this_property": ["Our DFT code, r²SCAN single point with Bader charges (6 atoms, 1,024 k-points): 18 s on 4 vCPUs (AMD EPYC)."]}}